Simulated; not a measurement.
{"formula": "Na3VB6O13", "space_group": "P2_12_12_1", "property": "relaxed structure and ground state", "method": {"name": "revPBE", "program": "dft", "in_general": "The crystal is relaxed with density functional theory in a plane-wave PAW code, using revPBE, a GGA functional, with spin. DFT starts from a learned potential's guess (PET-MAD or PET-OMat) where that lies near the starting structure, and from the starting structure too where the guess goes far. A few collinear magnetic orders are tried wherever a moment survives, and the relaxation keeps the starting symmetry unless such an order lowers it. All this is at 0 K, for perfectly ordered crystals, without zero-point energy, spin–orbit coupling, a Hubbard U or long-range dispersion forces."}, "values": {"volume_Å3_per_atom": 11.82, "density_g_per_cm3": 2.4, "formation_energy_eV_per_atom": -2.263, "band_gap_eV": 3.52, "least_direct_gap_eV": 3.52, "magnetic_order": "none"}, "structure": {"cell": {"a": 7.872, "b": 10.449, "c": 13.217}, "sites": [["Na", "4a", 0.1197, 0.0014, 0.0279], ["Na", "4a", 0.2342, 0.301, 0.2538], ["Na", "4a", 0.2249, 0.7287, 0.2524], ["V", "4a", 0.0496, 0.9752, 0.7432], ["B", "4a", 0.0123, 0.63, 0.0707], ["B", "4a", 0.0141, 0.3713, 0.0716], ["B", "4a", 0.1034, 0.0021, 0.2844], ["B", "4a", 0.2165, 0.279, 0.5032], ["B", "4a", 0.2243, 0.723, 0.4974], ["B", "4a", 0.2024, 0.5025, 0.9395], ["O", "4a", 0.0172, 0.8217, 0.7682], ["O", "4a", 0.0475, 0.1171, 0.3227], ["O", "4a", 0.0258, 0.0552, 0.8499], ["O", "4a", 0.0412, 0.8874, 0.3211], ["O", "4a", 0.1313, 0.8344, 0.4912], ["O", "4a", 0.083, 0.5003, 0.0324], ["O", "4a", 0.1318, 0.1647, 0.4932], ["O", "4a", 0.1065, 0.5267, 0.8455], ["O", "4a", 0.1759, 0.3893, 0.4499], ["O", "4a", 0.1486, 0.7239, 0.0704], ["O", "4a", 0.1512, 0.2778, 0.0714], ["O", "4a", 0.203, 0.6197, 0.4324], ["O", "4a", 0.2222, 0.0001, 0.2064]], "relaxed_in": "revPBE", "starting_structure": "a measured one from the Crystallography Open Database", "before_relaxation": {"space_group": "P2_12_12_1", "cell": {"a": 7.736, "b": 10.188, "c": 12.57}, "sites": [["Na", "4a", 0.1306, 0.0018, 0.0246], ["Na", "4a", 0.2315, 0.2884, 0.2622], ["Na", "4a", 0.236, 0.721, 0.2615], ["V", "4a", 0.0479, 0.9927, 0.7483], ["B", "4a", 0.0315, 0.6298, 0.0751], ["B", "4a", 0.0324, 0.3701, 0.0746], ["B", "4a", 0.096, 0.0005, 0.2776], ["B", "4a", 0.1987, 0.2742, 0.5053], ["B", "4a", 0.1994, 0.726, 0.5051], ["B", "4a", 0.225, 0.5015, 0.9411], ["O", "4a", 0.0269, 0.8519, 0.8116], ["O", "4a", 0.0315, 0.117, 0.3147], ["O", "4a", 0.0365, 0.1083, 0.8386], ["O", "4a", 0.0358, 0.884, 0.3163], ["O", "4a", 0.108, 0.8393, 0.4981], ["O", "4a", 0.11, 0.4998, 0.0392], ["O", "4a", 0.1118, 0.1585, 0.4954], ["O", "4a", 0.124, 0.5103, 0.8428], ["O", "4a", 0.1614, 0.3841, 0.4459], ["O", "4a", 0.1652, 0.7283, 0.0754], ["O", "4a", 0.1669, 0.2728, 0.077], ["O", "4a", 0.1709, 0.6195, 0.4392], ["O", "4a", 0.2247, 0.0007, 0.2017]]}}, "measured": ["The calculation began from the structure of COD 4502270 (Fan et al., Crystal Growth & Design, 2009, doi:10.1021/cg900877h)."], "notes_on_the_results": {"notes": ["Relaxed Na₃VB₆O₁₃: space group P2_12_12_1, 92 atoms in the primitive cell, 11.82 Å³ per atom, 2.40 g/cm³", "Neighbours: Na1 has 8 O at 2.49 to 2.96 Å [distorted NaO₈ hexagonal bipyramid]. Na2 has 7 O at 2.35 to 3.07 Å [1 more O at 3.21 Å]. Na3 has 6 O at 2.38 to 2.90 Å [2 more O at 3.22 to 3.26 Å]. V has 4 O at 1.65 to 1.88 Å [VO₄ tetrahedron, uneven bonds, angles 105 to 117°]. B1, B2 and B6 have 4 O at 1.45 to 1.55 Å. B3, B4 and B5 have 3 O at 1.37 to 1.39 Å. O1 has 1 V at 1.66 Å and 2 Na at 2.35 and 2.38 Å. O2, O4 and O9 have 2 B at 1.38 to 1.49 Å (122° apart) and 2 Na at 2.38 to 2.79 Å. O3 has 1 V at 1.65 Å and 2 Na at 2.53 and 3.07 Å. O5 and O7 have 2 B at 1.37 to 1.46 Å (130 to 132° apart) and 1 Na at 2.65 Å. O6 has 3 B (1 at 1.54 and 2 at 1.55 Å). O8 has 1 B at 1.48 Å, 1 V at 1.78 Å (B–O–V 149°) and 1 Na at 2.51 Å. O10 and O11 have 2 B at 1.39 to 1.46 Å (122 to 124° apart) and 2 Na (1 at 2.48 to 2.51 and 1 at 2.95 to 2.96 Å). O12 has 2 B at 1.39 and 1.48 Å (125° apart) and 2 Na at 2.64 and 2.87 Å. O13 has 1 B at 1.39 Å, 1 V at 1.88 Å (B–O–V 117°) and 2 Na at 2.49 and 2.90 Å. The shortest Na–B distance is 3.04 Å, Na–V 3.33 Å and Na–Na 3.69 Å.", "DFT ends in this structure both from the starting structure and from a learned potential's guess.", "Formation energy: −2.263 eV per atom, from bcc Na (space group Im-3m), bcc V (space group Im-3m), α-rhombohedral B (space group R-3m) and O₂ molecules.", "Magnetism: no moments survive from a start with parallel spins.", "Band gap (revPBE): 3.52 eV, direct, at Γ."]}, "run_times": {"this_calculation": ["The learned potential PET-OMat, first guess at the structure, which DFT may not use (92 atoms): 46 s on 4 vCPUs (AMD EPYC).", "revPBE single point, 3 runs (92 atoms): from 30 s (12 k-points, spin-polarised) to 55 s (54 k-points) on 16 vCPUs (Intel Xeon), summing to 1.9 min.", "revPBE relaxation, 2 runs (92 atoms, 9 steps): 46 s (12 k-points) and 1.7 min (8 k-points) on 16 vCPUs (Intel Xeon).", "revPBE single point with band energies, 2 runs (92 atoms, 12 k-points): 24 s (bands at 4 k-points) and 3.1 min (bands at 28 k-points) on 16 vCPUs (Intel Xeon).", "Together these used 2.2 vCPU-hours."]}}